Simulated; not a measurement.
{"formula": "SiC", "space_group": "F-43m", "property": "relaxed structure and ground state", "method": {"name": "BEEF-vdW", "program": "VASP 6.6.1", "in_general": "The crystal is relaxed with density functional theory in VASP, a plane-wave PAW code, using BEEF-vdW, a nonlocal van der Waals functional that was trained on molecules, solids and surfaces, with spin. DFT starts from a learned potential's guess (PET-MAD or PET-OMat) where that lies near the starting structure, and from the starting structure too where the guess goes far. A few collinear magnetic orders are tried wherever a moment survives, and the relaxation keeps the starting symmetry unless such an order lowers it. All this is at 0 K, for perfectly ordered crystals, without zero-point energy, spin–orbit coupling or a Hubbard U. VASP gives the energies, forces and stresses, and our own optimiser moves the atoms and the cell, with the stress corrected for the finite cutoff."}, "structure": {"cell": {"a": 4.372}, "sites": [["Si", "4a", 0, 0, 0], ["C", "4c", 0.25, 0.25, 0.25]], "relaxed_in": "BEEF-vdW", "starting_structure": "a measured one from the Crystallography Open Database", "before_relaxation": {"space_group": "F-43m", "cell": {"a": 4.358}, "sites": [["Si", "4a", 0, 0, 0], ["C", "4c", 0.25, 0.25, 0.25]]}}, "values": {"volume_Å3_per_atom": 10.45, "density_g_per_cm3": 3.19, "formation_energy_eV_per_atom": -0.22, "band_gap_eV": 1.58, "least_direct_gap_eV": 4.71, "magnetic_order": "none"}, "measured": ["Measured at an unlisted temperature: a = 4.358 Å (Burdick and Owen, Journal of the American Chemical Society, 1918; COD 1011031). Cells that old were often given in kX units, and so may be 0.2% too short. The relaxed volume is 1.0% larger."], "notes_on_the_results": {"notes": ["Relaxed SiC: space group F-43m, 2 atoms in the primitive cell, 10.45 Å³ per atom, 3.19 g/cm³", "Neighbours: Si has 4 C at 1.89 Å [SiC₄ tetrahedron]. C has 4 Si at 1.89 Å. The shortest Si–Si distance is 3.09 Å.", "Formation energy: −0.220 eV per atom, from Si (space group Fd-3m) and graphite (space group P6_3/mmc).", "Magnetism: no moments survive from a start with parallel spins.", "Band gap (BEEF-vdW): 1.58 eV, indirect, from Γ to X. The least direct gap is 4.71 eV, at X."]}, "run_times": {"this_calculation": ["VASP, BEEF-vdW single point, 2 runs (2 atoms): 9 s (6×6×6 k-mesh, spin-polarised, light settings) and 10 s (10×10×10 k-mesh) on 16 vCPUs (Intel Xeon).", "The learned potential PET-OMat, finite-difference Hessian to precondition DFT's relaxation (2 atoms): 12 s on 4 vCPUs (AMD EPYC).", "VASP, BEEF-vdW relaxation (2 atoms, 6×6×6 k-mesh, 3 steps): 31 s on 16 vCPUs (AMD EPYC).", "VASP, BEEF-vdW single point with band energies (2 atoms, 432 k-points, bands at 157 k-points): 29 s on 16 vCPUs (Intel Xeon).", "Together these used 22 vCPU-minutes."]}}